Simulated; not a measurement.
{"material": "AlN with Ca on 8.33% of the cation sites and Ti on 8.33% of the cation sites, as a (0001) film at 0% biaxial strain", "series": ["AlN with 4 X on cation sites and 4 Ti on cation sites, in a cell of 48 formula units, as a film at 0% strain: the element X changes", "AlN with 4 Ca on cation sites and 4 X on cation sites, in a cell of 48 formula units, as a film at 0% strain: the element X changes", "AlN with n Ca on cation sites and n Ti on cation sites, in a cell of 48 formula units, as a film at 0% strain: the number n changes", "AlN with 4 Ca on cation sites and 4 Ti on cation sites, in a cell of 48 formula units, as a film: the strain changes"], "method": "Plane-wave PAW DFT in our DFT code, with static nuclei, in a neutral periodic cell of 48 formula units, Al40Ca4Ti4N48. Structures were searched with the learned potential PET-MAD, which also proposed the steps, and relaxed on r²SCAN+rVV10's forces at the k-point (¼, ¼, ¼). Values in r²SCAN, PBEsol and LDA are each relaxed again in that functional, on its own lattice, and HSE06's are single points on the r²SCAN+rVV10 structures. Energies, gaps and charges are taken on four k-points that include Γ, after a search for lower electronic states, which also tries spin in the main method, and in the others if the gap is narrow. A gap is between the last filled and the first empty level there, a defect's included. The smooth cutoff is centred at 570 eV, or 510 eV in HSE06. The film is a bulk cell with no surfaces, whose plane is held at this strain from the same composition's stress-free wurtzite phase (positive is tensile). Its height is free. The cations are in one fixed quasi-random arrangement. Coordinations are Hoppe's effective ones, with their weighted bond lengths. The layered structure is the wurtzite's own cell, relaxed with each column's mean buckling held at zero, so it needn't be a minimum. Two cells' levels are lined up by the mean electrostatic potential at their N atoms. There is no vibrational, surface or interface energy.", "known_errors": ["The checks against measurements give mean differences, for r²SCAN+rVV10 unless another method is named. Our marks were set beforehand. A value's is in brackets, and changes between compositions or stresses have to be within 50% of their size, with 80% going the right way.", "The lattice constant a, against AlScN and GaScN films: 0.8% off on 13 values (mark 1%); the changes are 31% off; 9 of 9 go the right way. This met our marks.", "The ratio c/a, against AlScN, AlBN, GaScN and ZnMgO films: 0.9% off on 20 values (mark 1.5%); the changes are 33% off; 12 of 12 go the right way. This met our marks.", "The HSE06 gap, against AlScN, AlBN, AlYN and ZnMgO films: 12% off on 13 values (mark 10%); the changes are 39% off; 7 of 8 go the right way. This missed our marks.", "The dopant's share past which rock salt is lower than wurtzite, against where it first appears in films: 33% off on 4 values (mark 25%). This missed our marks. It's 49% against 35 to 40% in AlScN, 37% against 58% in ZnMgO, and 19% against 30% in AlCrN.", "Other dopants weren't checked, nor the effects of vacancies or strain.", "VASP's r²SCAN+rVV10 differs by 1% on 7 energies (of 339 meV per formula unit on average).", "In undoped crystals, on 33 energies (of 350 meV per formula unit on average), the differences from the RPA are 3% for r²SCAN+rVV10, 5% for r²SCAN, 9% for PBEsol, 6% for LDA and 4% for HSE06.", "A doped cell's stress-free phases are searched twice, the second time harder. So a lower form may remain.", "Another quasi-random arrangement of the dopants changed 36 energies between phases by 5% on average, and 27 meV per formula unit at most."], "energy_over_the_wurtzite_phase_meV_per_formula_unit": {"layered hexagonal (held flat)": {"r²SCAN+rVV10": 366.7, "r²SCAN": 373.1, "PBEsol": 322.0, "LDA": 323.6, "HSE06": 364.0, "methods_agree_on_the_sign": "yes"}}, "lowest_of_these": {"r²SCAN+rVV10": "wurtzite", "r²SCAN": "wurtzite", "PBEsol": "wurtzite", "LDA": "wurtzite", "HSE06": "wurtzite"}, "changes": {"from": "AlN with Ca on 8.33% of the cation sites and Ti on 8.33% of the cation sites, stress-free", "the layered hexagonal (held flat) phase's energy over the wurtzite phase's, in meV per formula unit": {"r²SCAN+rVV10": 186.8, "r²SCAN": 182.6, "PBEsol": 183.0, "LDA": 191.5, "HSE06": 184.6, "methods_agree_on_the_sign": "yes"}, "the wurtzite phase's gap, in eV": {"r²SCAN+rVV10": 0.0, "r²SCAN": 0.0, "PBEsol": 0.0, "LDA": 0.0, "HSE06": 0.0, "methods_agree_on_the_sign": "too close to tell"}, "the wurtzite phase's last filled and first empty levels, in eV": {"HSE06": [0.0, 0.0]}}, "phases": {"wurtzite": {"search": "PET-MAD relaxed 17 starts, of which 17 kept this phase, and r²SCAN+rVV10 refined 1.", "r²SCAN+rVV10": {"a_A": 3.18, "c_A": 5.02, "c_over_a": 1.579, "mean_u": 0.3855, "least_and_most_buckling_of_a_column_A": [0.31, 0.66], "volume_per_cation_site_A3": 21.98, "by_element": {"Al": {"coordination": 3.9, "bond_A": 1.896, "bader_charge_e": 2.49}, "Ca": {"coordination": 4.0, "bond_A": 2.24, "bader_charge_e": 1.43}, "Ti": {"coordination": 4.0, "bond_A": 1.937, "bader_charge_e": 2.05}, "N": {"coordination": 3.7, "bond_A": 1.905, "bader_charge_e": -2.37}}, "mean_stress_in_the_plane_GPa": 0.0}, "r²SCAN": {"a_A": 3.184, "c_A": 5.028}, "PBEsol": {"a_A": 3.187, "c_A": 5.02}, "LDA": {"a_A": 3.162, "c_A": 4.976}, "gap_eV": {"r²SCAN+rVV10": 1.99, "r²SCAN": 1.99, "PBEsol": 1.73, "LDA": 1.71, "HSE06": 2.96}}, "layered hexagonal (held flat)": {"r²SCAN+rVV10": {"a_A": 3.18, "c_A": 4.472, "c_over_a": 1.406, "mean_u": 0.5, "least_and_most_buckling_of_a_column_A": [0.0, 0.0], "volume_per_cation_site_A3": 19.58, "by_element": {"Al": {"coordination": 3.5, "bond_A": 1.836, "bader_charge_e": 2.52}, "Ca": {"coordination": 4.5, "bond_A": 2.144, "bader_charge_e": 1.35}, "Ti": {"coordination": 4.2, "bond_A": 1.92, "bader_charge_e": 2.05}, "N": {"coordination": 3.4, "bond_A": 1.852, "bader_charge_e": -2.38}}, "mean_stress_in_the_plane_GPa": -29.8}, "r²SCAN": {"a_A": 3.184, "c_A": 4.489}, "PBEsol": {"a_A": 3.187, "c_A": 4.461}, "LDA": {"a_A": 3.162, "c_A": 4.41}, "gap_eV": {"r²SCAN+rVV10": 1.29, "r²SCAN": 1.3, "PBEsol": 1.0, "LDA": 0.96, "HSE06": 2.15}, "last_filled_and_first_empty_levels'_shifts_from_the_wurtzite_phase_eV": {"HSE06": [0.87, 0.06]}}}, "r²SCAN+rVV10_structure_of_the_wurtzite_phase": {"cell_A": [[9.54, 0.0, 0.0], [0.0, 11.016, 0.0], [0.0, 0.0, 10.039]], "fractional_positions": {"Al": "0.0007 0.9988 0.9997; 0.1652 0.2475 0.9964; 0.0015 0.1641 0.2496; 0.1595 0.4079 0.2522; 0.9976 0.9989 0.5016; 0.1632 0.2520 0.5010; 0.9974 0.1664 0.7490; 0.1609 0.4101 0.7471; 0.0047 0.5009 0.9952; 0.1606 0.7528 0.0065; 0.9989 0.6670 0.2563; 0.1607 0.9215 0.2504; 0.9967 0.5015 0.5063; 0.1557 0.7545 0.5010; 0.9984 0.6685 0.7495; 0.1595 0.9179 0.7560; 0.3309 0.9958 0.9961; 0.5007 0.2554 0.0046; 0.3316 0.1712 0.2447; 0.5026 0.4087 0.2506; 0.4999 0.2475 0.4961; 0.3329 0.1579 0.7547; 0.3288 0.4945 0.0176; 0.5002 0.7475 0.0045; 0.5060 0.9247 0.2559; 0.5080 0.7534 0.4999; 0.4990 0.9136 0.7519; 0.8325 0.2554 0.9926; 0.6670 0.1628 0.2558; 0.6710 0.9977 0.5050; 0.8348 0.2466 0.5009; 0.6658 0.1676 0.7434; 0.8373 0.4190 0.7510; 0.6668 0.5013 0.9990; 0.8405 0.7491 0.9957; 0.8347 0.9223 0.2570; 0.6744 0.5014 0.5026; 0.8376 0.7530 0.5045; 0.6758 0.6714 0.7483; 0.8411 0.9148 0.7490", "Ca": "0.3316 0.0071 0.4974; 0.5016 0.4081 0.7475; 0.3319 0.6678 0.7598; 0.6677 0.0048 0.9852", "Ti": "0.3291 0.6693 0.2339; 0.3276 0.4957 0.4820; 0.8373 0.4143 0.2463; 0.6723 0.6701 0.2489", "N": "0.9969 0.0028 0.1896; 0.1612 0.2493 0.1852; 0.9995 0.1659 0.4397; 0.1481 0.4149 0.4373; 0.9995 0.0051 0.6906; 0.1647 0.2454 0.6930; 0.9968 0.1672 0.9403; 0.1692 0.4156 0.9411; 0.0037 0.5021 0.1890; 0.1570 0.7530 0.1967; 0.9953 0.6618 0.4424; 0.1409 0.9076 0.4310; 0.0014 0.4996 0.6949; 0.1435 0.7620 0.6854; 0.0044 0.6631 0.9424; 0.1635 0.9151 0.9497; 0.3332 0.0006 0.1965; 0.5050 0.2463 0.1937; 0.3289 0.2011 0.4251; 0.5137 0.4175 0.4427; 0.3278 0.9935 0.7197; 0.4946 0.2185 0.6760; 0.3350 0.1684 0.9475; 0.4957 0.4240 0.9751; 0.3289 0.4910 0.2136; 0.5054 0.7551 0.1971; 0.3323 0.6740 0.4356; 0.5232 0.9079 0.4376; 0.3071 0.4871 0.6591; 0.5245 0.7564 0.6823; 0.3288 0.6617 0.9962; 0.4774 0.8980 0.9379; 0.6714 0.0017 0.2088; 0.8336 0.2486 0.1895; 0.6704 0.1665 0.4440; 0.8358 0.4145 0.4372; 0.6724 0.9988 0.7013; 0.8350 0.2542 0.6889; 0.6642 0.2015 0.9264; 0.8370 0.4227 0.9454; 0.6677 0.4998 0.1945; 0.8389 0.7528 0.1919; 0.6738 0.6648 0.4368; 0.8350 0.9158 0.4467; 0.6923 0.5126 0.6852; 0.8375 0.7510 0.6914; 0.6686 0.6668 0.9467; 0.8597 0.9029 0.9329"}}, "run_times": ["one phase's search with PET-MAD, and its r²SCAN+rVV10 relaxations in our DFT code, 2 runs (96 atoms): 167 to 256 s each on 8 vCPUs (AMD EPYC).", "one phase's r²SCAN+rVV10 relaxations in our DFT code as a clamped film, with starts and steps from PET-MAD (96 atoms): 104 s on 8 vCPUs (AMD EPYC).", "one route's r²SCAN+rVV10 relaxations and elastic bands in our DFT code, with starts and steps from PET-MAD (96 atoms): 480 s on 8 vCPUs (AMD EPYC 9755).", "r²SCAN+rVV10 single points in our DFT code, with a search for lower electronic states and Bader charges (96 atoms): 505 s on 8 vCPUs (AMD EPYC 9755).", "the phases, bands and saddle relaxed again in r²SCAN, in our DFT code, with steps from PET-MAD (96 atoms): 464 s on 8 vCPUs (AMD EPYC 9755).", "r²SCAN single points in our DFT code, with a search for lower electronic states (96 atoms): 184 s on 8 vCPUs (AMD EPYC 9755).", "the phases, bands and saddle relaxed again in PBEsol, in our DFT code, with steps from PET-MAD (96 atoms): 460 s on 8 vCPUs (AMD EPYC 9755).", "PBEsol single points in our DFT code, with a search for lower electronic states (96 atoms): 48 s on 8 vCPUs (AMD EPYC 9755).", "the phases, bands and saddle relaxed again in LDA, in our DFT code, with steps from PET-MAD (96 atoms): 348 s on 8 vCPUs (AMD EPYC 9755).", "LDA single points in our DFT code, with a search for lower electronic states (96 atoms): 44 s on 8 vCPUs (AMD EPYC 9755).", "HSE06 single points in our DFT code, with a search for lower electronic states (96 atoms): 51 s on one H100."]}